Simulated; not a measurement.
{"formula": "PtSi", "space_group": "Pnma", "property": "relaxed structure and ground state", "method": {"name": "r²SCAN-L", "program": "VASP 6.6.1", "in_general": "The crystal is relaxed with density functional theory in VASP, a plane-wave PAW code, using r²SCAN-L, a meta-GGA functional that takes the density's Laplacian in place of the orbitals' kinetic energy, with spin. DFT starts from a learned potential's guess (PET-MAD or PET-OMat) where that lies near the starting structure, and from the starting structure too where the guess goes far. A few collinear magnetic orders are tried wherever a moment survives, and the relaxation keeps the starting symmetry unless such an order lowers it. All this is at 0 K, for perfectly ordered crystals, without zero-point energy, spin–orbit coupling, a Hubbard U or long-range dispersion forces. VASP gives the energies, forces and stresses, and our own optimiser moves the atoms and the cell, with the stress corrected for the finite cutoff. With moments it converges badly in VASP at these settings. In our tests on 16 small magnets a tenth of its runs failed, and only four crystals had a result after four or more hours on 16 CPUs. Four elements that it doesn't take here converged in it to energies that seem too low by over 0.1 eV per atom, and a compound could do the same.", "caveats": ["In our tests this functional took one or more elements, which it isn't run on, to energies that seem too low by over 0.1 eV per atom. A compound could do the same."]}, "structure": {"cell": {"a": 5.687, "b": 3.617, "c": 5.987}, "sites": [["Pt", "4c", 0.0093, 0.25, 0.195], ["Si", "4c", 0.3213, 0.25, 0.9183]], "relaxed_in": "r²SCAN-L", "starting_structure": "a measured one from the Crystallography Open Database", "before_relaxation": {"space_group": "Pnma", "cell": {"a": 5.577, "b": 3.587, "c": 5.916}, "sites": [["Pt", "4c", 0.0044, 0.25, 0.1922], ["Si", "4c", 0.323, 0.25, 0.917]]}}, "values": {"volume_Å3_per_atom": 15.39, "density_g_per_cm3": 12.04, "formation_energy_eV_per_atom": -0.554, "band_gap_eV": 0.0, "magnetic_order": "none"}, "measured": ["Measured at an unlisted temperature: a = 5.577 Å, b = 3.587 Å and c = 5.916 Å (Graeber et al., Acta Crystallographica B 29, 1991, 1973; COD 2106969). The relaxed volume is 4.1% larger. In the measured cell, the relaxed fractional coordinates put every atom within 0.04 Å of its measured place."], "notes_on_the_results": {"notes": ["Relaxed PtSi: space group Pnma, 8 atoms in the primitive cell, 15.39 Å³ per atom, 12.04 g/cm³", "Neighbours: Pt has 6 Si at 2.43 to 2.70 Å and 4 Pt (2 at 2.92 and 2 at 2.96 Å). Si has 6 Pt at 2.43 to 2.70 Å and 2 Si at 2.89 Å.", "Formation energy: −0.554 eV per atom, from fcc Pt (space group Fm-3m) and Si (space group Fd-3m).", "Magnetism: no moments. No lower state came from starting with parallel spins.", "Band gap (r²SCAN-L): none, so it is a metal. Its electrons could fill whole bands, but these overlap the next by at least 1.55 eV. The density of states at the Fermi level, averaged over about 0.1 eV, is 0.25 per eV per atom."]}, "run_times": {"this_calculation": ["VASP, r²SCAN-L single point, 3 runs (8 atoms, light settings): from 1.8 min (54 k-points, spin-polarised) to 3.8 min (180 k-points, spin-polarised) on 4 vCPUs (AMD EPYC), summing to 7.6 min.", "VASP, r²SCAN-L single point (8 atoms, 400 k-points): 1.8 min on 16 vCPUs (AMD EPYC).", "The learned potential PET-OMat, finite-difference Hessian to precondition DFT's relaxation, 2 runs (8 atoms): 8 s each on 4 vCPUs.", "VASP, r²SCAN-L relaxation, 2 runs (8 atoms, 4 steps): 2.6 min (160 k-points) and 4.2 min (400 k-points) on 16 vCPUs.", "VASP, r²SCAN-L single point with band energies (8 atoms, 350 k-points, bands at 190 k-points): 4.4 min on 16 vCPUs (AMD EPYC).", "Together these used 4.0 vCPU-hours."]}}